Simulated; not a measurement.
{"formula": "HfTe2", "space_group": "P6_3mc", "property": "plasma frequency and Fermi velocity", "method": {"name": "r²SCAN+rVV10", "program": "The DFT code and BoltzTraP2 26.3.1", "known_error": "In our tests on 28 metals, its plasma frequencies missed the measured ones by 13% in the median and were mostly too high, most of all in the magnets Fe and FeSn, at 1.7 and 2.6 times the measured."}, "notes": ["BoltzTraP2 interpolated the bands from 3808 irreducible k-points. The sums over the Fermi surface are at 300 K, without spin–orbit coupling. The plasma frequency is Drude's, unscreened. All electrons are taken to have one mean free path λ, which isn't calculated. Correlations that make electrons heavier are left out."], "caution": "Some of these results are doubtful; see the notes after them.", "structure": {"cell": {"a": 3.977, "c": 13.742}, "sites": [["Hf", "2b", "1/3", "2/3", 0], ["Te", "2a", 0, 0, 0.1273], ["Te", "2b", "1/3", "2/3", 0.3734]], "relaxed_in": "r²SCAN+rVV10", "starting_structure": "a calculated one from the Open Quantum Materials Database"}, "values": {"plasma_frequency_eV": 1.03, "rms_fermi_velocity_1e5_m_per_s": 2.96, "resistivity_times_mean_free_path_1e-16_ohm_m2": 163, "lowest_plasma_frequency_eV": 0.27, "highest_plasma_frequency_eV": 1.24, "resistivity_times_mean_free_path_along_best_axis_1e-16_ohm_m2": 112, "resistivity_times_mean_free_path_along_worst_axis_1e-16_ohm_m2": null}, "ground_state": {"method": "r²SCAN+rVV10", "program": "dft", "energy_above_hull_meV_per_atom": 7, "magnetic_order": "none"}, "notes_on_the_results": {"notes": ["The plasma frequency is 1.24 eV in the ab plane and 0.27 along c, with a root mean square of 1.03. On their own k-mesh, these sums have 0.14 states per eV and atom at the Fermi level.", "The resistivity times λ is 112 × 10⁻¹⁶ Ω m² in the ab plane and 1600 along c, with a harmonic mean of 163. A product of over 999 isn't given as a value, since it is only rough, and the k-mesh's noise can make it far too low.", "In this method it has few carriers, whose number rests on a slight overlap of the bands, so these figures are only rough.", "The remaining notes are on the crystal's structure and ground state.", "The crystal's relaxation began in space group Cmc2_1 with 6 atoms in the primitive cell, and ended within 0.03 Å of the higher symmetry of space group P6_3mc.", "The crystal lies 7 meV per atom above another structure of this formula, one from the Materials Project in space group P-3m1.", "The ground state's bands, in r²SCAN+rVV10, touch or overlap only slightly, and that functional can close a real gap.", "Spin–orbit coupling takes the ground state's density of states at the Fermi level from 0.14 to 0.22 per eV per atom."]}, "run_times": {"this_property": ["r²SCAN+rVV10 single point with band energies, 10 runs (6 atoms, 300 k-points): from 12 s (bands at 86 k-points) to 49 s (bands at 1,389 k-points) on 16 vCPUs (AMD EPYC), summing to 4.7 min.", "BoltzTraP2, band interpolation and Boltzmann transport, 4 runs (6 atoms, 7 bands): from 3 s (86 irreducible k-points) to 15 s (1,389 irreducible k-points) on 4 vCPUs (AMD EPYC), summing to 28 s.", "BoltzTraP2, band interpolation and Boltzmann transport (6 atoms, 7 bands, 3,808 irreducible k-points): 55 s on 32 vCPUs (AMD EPYC).", "Together these used 1.8 vCPU-hours."]}}